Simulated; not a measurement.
{"property": "cleavage", "host": "Co", "host_structure": "hcp", "plane": "(0 1 -1 2)", "series": ["The cleavage of hcp Co", "The cleavage of hcp crystals on (0 1 -1 2)"], "definition": "The work of separation is the energy to part the crystal at a cut, per unit area, and so is the sum of the two new faces' energies. The rigid one moves the two sides apart with no atom relaxed, and the traction is its slope with the opening. The cut is the one with the lowest relaxed work that was found in the plane's own cell, and the lowest work also counts any wider cell that was searched. Griffith's toughness is the stress intensity at which a sharp mode-I crack on this plane releases the lowest work, by anisotropic elasticity in plane strain. It is given as a range over the directions of the crack's front. It leaves out lattice trapping and plastic flow, so a ductile metal's real toughness is far higher. The z axis is the plane's normal, so a slab's upper face is (0 1 -1 2).", "method": "PBEsol in VASP 6.6.1 (a patched build), on 22 atoms that are 16.0 Å thick, in a cell of 2.46 × 5.82 Å, with about 12.5 Å of vacuum once they're apart. The learned potential PET-OMat ranked 4 cuts of the plane's own cell, and searched the lowest for other forms, in 98 relaxations from shakes and bursts of heat. It searched 3 doubled cells likewise, for reconstructions and stepped cuts, in 264 more. PBEsol then relaxed the starts that are listed, and every value and structure here is DFT's. No atom was added or removed, and a reconstruction of a longer period would be missed. Proposed forms in which a layer peels off, or a whole dense plane of a clean face slides onto other sites, were left out, since in a metastable crystal they begin another phase. The slab's middle, with 6 of its atoms, was held as in the crystal. The rest was relaxed on 72 k-points, and the energy is on 200 k-points, with Methfessel–Paxton smearing of 0.16 eV and, where its faces differ, a dipole correction. A relaxation had that only if the slab has a gap and its two vacuum levels differ by over 1 eV. The closed cell has the same points in the plane, and its cut was opened by lengthening its third vector, with fewer points along that as it opens, which can move the curve's tail by up to 3% of the work. All values are from plane waves to 600 eV and the PAW dataset Co_sv_GW. Stresses were corrected for the basis's Pulay stress. The runs had collinear spin, from a ferromagnetic start. r²SCAN, RPBE and r²SCAN+rVV10 repeated the key energies, and the traction at PBEsol's peak, as single points on its structures, strained to their own lattices, but for r²SCAN+rVV10, which is on r²SCAN's. The other functionals had the starting moments of PBEsol's magnetic states, and tried no others. Bader's charges are from critic2. Neighbours are listed out to 2.98 Å, or to 1.22 times the nearest one's distance if that is more, and gaps are those on the k-mesh. There is no spin–orbit coupling, zero-point motion or temperature.", "known_errors": "The main method missed its check against published measurements, most of them taken from abstracts or at second hand: Griffith's toughness was off by 64% (1.3 MPa√m) at the median of 12 measured planes of metallic crystals, and too low in 9, as plastic flow adds to the real one, and the order was right in 60% of the pairs whose measurements differ by over 30%. The plane of lowest toughness was one that is seen to cleave most readily in 36 of 47 crystals. In a sample of planes, a finer k-mesh or a thicker slab moved the work by under 1%, but by 3% where a face reconstructs deeply. Single points in a second code, our DFT code, on the same structures gave most works within 2%, and all within about 4%. With dispersion a slab still attracts its images: twice the vacuum raised such functionals' works by up to 0.013 J/m², which is 3% of a layered crystal's. A harder search of the wider cells was then added wherever a wider form competes, except in metallic elements, but such a plane may have a still lower one. The traction is that of the cut of the lowest rigid work, and on the learned potential another cut's peak is over 10% lower in 4% of planes. r²SCAN overstates ferromagnetic metals' moments, so PBEsol is the main method here.", "rigid_work_of_separation_J_per_m2": {"PBEsol": 6.16, "r2SCAN": 5.37, "RPBE": 4.65, "r2SCAN+rVV10": 6.09}, "relaxed_work_of_separation_J_per_m2": {"PBEsol": 6.01, "r2SCAN": 5.26, "RPBE": 4.53, "r2SCAN+rVV10": 5.96}, "agreement_on_the_lowest_work": "The methods span 1.48 J/m², or 27% of their mean size.", "peak_traction_GPa": {"PBEsol": 37.7, "r2SCAN": 31.7, "RPBE": 29.3, "r2SCAN+rVV10": 33.8}, "agreement_on_the_traction": "The methods span 8.4 GPa, or 25% of their mean size.", "opening_at_the_peak_PBEsol_ang": 0.6, "Griffith_toughness_PBEsol_MPa_sqrt_m": [1.41, 1.48], "stiffness_along_the_normal_PBEsol_GPa": 403, "cut": {"bonds_broken_in_the_cell": "6 Co–Co of 2.44 Å, 4 Co–Co of 2.46 Å", "outermost_atoms": "1 Co on both faces", "gap_between_its_atomic_planes_ang": 0.97, "bonds_broken_per_nm2": 69.9, "rigid_work_per_broken_bond_PBEsol_eV": 0.55}, "perfect_crystal_PBEsol": {"space_group": "P6_3/mmc (194)", "conventional_cell_to_which_the_indices_refer": {"a_ang": 2.457, "c_ang": 3.969, "gamma": 120.0}, "atoms": [{"element": "Co", "neighbours_ang": "6 Co at 2.439, 6 Co at 2.457", "bader_charge_e": 0.0, "moment_muB": 1.63}]}, "rigid_opening_PBEsol": {"columns": ["opening_ang", "energy_J_per_m2", "traction_GPa", "largest_moment_muB"], "rows": ["0 | 0.0 | -0.16 | 1.63", "0.15 | 0.168 | 20.6 | 1.68", "0.3 | 0.57 | 31.5 | 1.73", "0.45 | 1.089 | 36.6 | 1.76", "0.6 | 1.652 | 37.7 | 1.79", "0.8 | 2.395 | 35.8 | 1.82", "1.05 | 3.233 | 31.0 | 1.85", "1.4 | 4.183 | 23.2 | 1.87", "1.9 | 5.1 | 13.8 | 1.89", "2.6 | 5.763 | 5.83 | 1.89", "3.6 | 6.082 | 1.22 | 1.89", "apart | 6.156 | – | 1.88"]}, "starts_on_the_coarser_mesh_PBEsol": [{"start": "the rigid cut", "cut": {"bonds_broken_in_the_cell": "6 Co–Co of 2.44 Å, 4 Co–Co of 2.46 Å", "outermost_atoms": "1 Co on both faces", "gap_between_its_atomic_planes_ang": 0.48}, "work_J_per_m2": 6.1}, {"start": "the rigid cut", "work_J_per_m2": 6.01, "ended": "as the one given"}, {"start": "the rigid cut", "cut": {"bonds_broken_in_the_cell": "8 Co–Co of 2.44 Å, 4 Co–Co of 2.46 Å", "outermost_atoms": "1 Co on both faces", "shape": "the sides interlock by 0.48 Å"}, "work_J_per_m2": 7.15}, {"start": "a shake of the best", "work_J_per_m2": 6.01}, {"start": "the potential's lowest", "cells": 2, "cut": "another, which is stepped", "work_J_per_m2": 6.05}], "relaxed_slab_PBEsol": {"work_function_eV": 4.62, "moment_muB_per_cell": 35.66, "outermost_atoms_of_either_face": [{"element": "Co", "depth_ang": 0.0, "moved_outwards_ang": -0.11, "moved_sideways_ang": 0.04, "neighbours_ang": "2 Co at 2.351, 1 Co at 2.383, 2 Co at 2.403, 2 Co at 2.457", "bader_charge_e": 0.0, "moment_muB": 1.85}, {"element": "Co", "depth_ang": 0.43, "moved_outwards_ang": -0.06, "moved_sideways_ang": 0.01, "neighbours_ang": "2 Co at 2.380, 2 Co at 2.409, 2 Co at 2.428, 2 Co at 2.457", "bader_charge_e": 0.02, "moment_muB": 1.84}, {"element": "Co", "depth_ang": 1.31, "moved_outwards_ang": 0.04, "moved_sideways_ang": 0.0, "neighbours_ang": "4 Co at 2.406, 3 Co at 2.455, 4 Co at 2.466", "bader_charge_e": -0.06, "moment_muB": 1.59}, {"element": "Co", "depth_ang": 1.84, "moved_outwards_ang": -0.01, "moved_sideways_ang": 0.0, "neighbours_ang": "2 Co at 2.351, 5 Co at 2.433, 5 Co at 2.455", "bader_charge_e": 0.01, "moment_muB": 1.64}], "structure": {"cell_ang": [[2.457, 0.0, 0.0], [0.0, 5.819, 0.0], [0.0, 0.0, 27.5]], "atoms_ang": ["Co -2.457 3.108 6.357", "Co 0.000 -0.368 6.789", "Co -1.229 1.509 7.666", "Co 1.229 -1.917 8.198", "Co 0.000 -0.037 9.143", "Co 2.457 -3.483 9.636", "Co 1.229 -1.592 10.613", "Co 3.686 -5.026 11.096", "Co 2.457 -3.158 12.055", "Co 4.915 -6.587 12.539", "Co 3.686 -4.714 13.507", "Co 6.143 -8.143 13.990", "Co 4.915 -6.271 14.958", "Co 7.372 -9.699 15.442", "Co 6.143 -7.832 16.401", "Co 8.601 -11.265 16.884", "Co 7.372 -9.375 17.861", "Co 9.829 -12.820 18.354", "Co 8.601 -10.940 19.299", "Co 11.058 -14.367 19.831", "Co 9.829 -12.489 20.708", "Co 12.287 -15.965 21.140"]}}, "run_times": ["PBEsol relaxation of the crystal, in VASP (2 atoms): 621 s on 16 vCPUs (AMD EPYC).", "a search of cuts and their faces on the learned potential PET-OMat (22 atoms): 186 s on 16 vCPUs (AMD EPYC).", "PBEsol relaxation of a slab, in VASP, 6 runs (22 to 44 atoms): 3,353 to 19,093 s each on 32 vCPUs (AMD EPYC).", "PBEsol relaxation of a slab, from a shake, in VASP (22 atoms): 6,775 s on 32 vCPUs (AMD EPYC).", "PBEsol single point of a slab, in VASP, 5 runs (22 atoms): 1,464 to 4,136 s each on 32 vCPUs (AMD EPYC, Intel Xeon).", "PBEsol single point of the closed cell, in VASP (22 atoms): 7,426 s on 32 vCPUs (AMD EPYC).", "PBEsol single point of a partly opened cut, in VASP, 10 runs (22 atoms): 3,895 to 11,076 s each on 32 vCPUs (AMD EPYC, Intel Xeon).", "r²SCAN relaxation of the crystal, in VASP (2 atoms): 538 s on 16 vCPUs (AMD EPYC).", "r²SCAN single point of the closed cell, in VASP (22 atoms): 5,843 s on 32 vCPUs (Intel Xeon).", "r²SCAN single point of a slab, in VASP, 2 runs (22 atoms): 3,995 to 5,795 s each on 32 vCPUs (AMD EPYC).", "r²SCAN single point of a partly opened cut, in VASP (22 atoms): 28,745 s on 32 vCPUs (AMD EPYC).", "RPBE relaxation of the crystal, in VASP (2 atoms): 219 s on 16 vCPUs (AMD EPYC).", "RPBE single point of the closed cell, in VASP (22 atoms): 6,593 s on 32 vCPUs (AMD EPYC).", "RPBE single point of a slab, in VASP, 2 runs (22 atoms): 4,844 to 4,942 s each on 32 vCPUs (AMD EPYC).", "RPBE single point of a partly opened cut, in VASP (22 atoms): 6,502 s on 32 vCPUs (AMD EPYC).", "r²SCAN+rVV10 single point of the closed cell, in VASP (22 atoms): 6,854 s on 32 vCPUs (Intel Xeon).", "r²SCAN+rVV10 single point of a slab, in VASP, 2 runs (22 atoms): 4,815 to 5,396 s each on 32 vCPUs (AMD EPYC, Intel Xeon).", "r²SCAN+rVV10 single point of a partly opened cut, in VASP (22 atoms): 31,062 s on 32 vCPUs (AMD EPYC).", "a search of faces in a wider cell on the learned potential PET-OMat, 3 runs (44 atoms): 208 to 263 s each on 16 vCPUs (AMD EPYC, Intel Xeon).", "PBEsol phonons and stiffness of the unstrained crystal, in VASP (36 atoms): 15,939 s on 32 vCPUs (Intel Xeon)."]}